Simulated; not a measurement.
{"formula": "TaNbO2N2", "space_group": "C2/m", "property": "lattice thermal conductivity", "of": {"temperature_K": 600}, "method": {"name": "the phonons' Boltzmann equation with three-phonon, four-phonon and isotope scattering, and wave-like tunnelling between branches, on forces from r²SCAN", "program": "The DFT code, phono3py 4.13 and FourPhonon 1.3, with our own scripts for the force constants", "known_error": "In our test of r²SCAN near 300 K on 7 crystals with such strongly damped phonons, it was typically a factor of 1.4 from the measured value, and mostly too low."}, "notes": ["Ta and Nb are ordered here on sites with like surroundings, over which a real sample may mix them at random. The conductivity is the ordered model's. Scattering by disorder is left out, so the disordered alloy's may be several times lower, above all where it mixes unlike masses.", "The conductivity is a mean over directions, for the perfect lattice as it is at 0 K, whether or not that survives to this temperature.", "The force constants were fitted to the forces in 118 randomly displaced supercells, with Born charges found by perturbation theory with r²SCAN.", "The strongest bonds set the cubic forces' share, which says little of a loosely held atom.", "The carriers' medians are weighted by the heat that each mode carries, and that of the free path needn't be the product of the other two. These medians follow whichever modes still carry the heat, so more scattering can raise them.", "Branches are counted from the lowest at each wavevector.", "The phonons' mesh has 910 wavevectors, and a listed mode's share of the heat is that of all its equivalent wavevectors together. The modes nearest Γ also stand for the longer waves that the mesh misses, so their shares, and those of the lowest frequencies, depend on the mesh.", "Tunnelling between branches is in the conductivity, and is left out of the shares of the heat and of the medians.", "Wavevectors q are in the reciprocal axes of the conventional cell.", "The values leave out spin–orbit coupling.", "The remaining notes are on the crystal's structure and ground state.", "The gap in r²SCAN is typically 20 to 30% too narrow, by our tests."], "caution": "Some of these results are doubtful; see the notes after them.", "structure": {"cell": {"a": 13.086, "b": 3.855, "c": 6.746, "beta": 107.77}, "sites": [["Ta", "4i", 0.1046, 0, 0.211], ["Nb", "4i", 0.1857, 0, 0.8065], ["O", "4i", 0.1411, 0, 0.5068], ["O", "4i", 0.3681, 0, 0.7905], ["N", "4i", 0.0539, 0, 0.8625], ["N", "4i", 0.2575, 0, 0.148]], "relaxed_in": "r²SCAN", "starting_structure": "a calculated one, made by putting other elements into a structure from the Materials Project or the Crystallography Open Database and relaxing it with the learned potential PET-OMat"}, "values": {"conductivity_W_per_m_K": 4.2, "conductivity_by_axis_W_per_m_K": {"a": 3.4, "b": 5.9, "c": 3.2}, "isotopically_pure_conductivity_W_per_m_K": 4.2, "conductivity_in_100_nm_grains_W_per_m_K": 3.3, "conductivity_by_axis_within_one_100_nm_grain_W_per_m_K": {"a": 2.6, "b": 4.8, "c": 2.4}, "frequency_below_which_heat_is_carried_in_100_nm_grains_cm-1": {"50%": 87, "90%": 456}, "percent_of_heat_by_the_lowest_three_branches_in_100_nm_grains": 55, "lattice_thermal_diffusivity_mm2_per_s": 1.5, "isochoric_heat_capacity_MJ_per_m3_K": 2.8, "heat_carriers": {"median_free_path_nm": 16, "median_speed_km_per_s": 3.0, "median_lifetime_ps": 4.0, "percent_of_heat_capacity_that_carries_half_the_heat": 0.9}, "frequency_below_which_heat_is_carried_cm-1": {"50%": 65, "90%": 342}, "percent_of_heat_by_frequency_cm-1": {"0 to 100": 67, "100 to 200": 15, "200 to 300": 6, "300 to 400": 4, "400 to 500": 2, "500 to 600": 2, "600 to 700": 2, "over 700": 3}, "percent_of_heat_by_branch": {"1": 31, "2": 23, "3": 11, "4": 3, "5": 4, "6": 3, "7 to 36": 24}, "modes_that_carry_the_most_heat": [{"branch": 1, "at": "q = (1/5, 0, 0)", "equivalent_wavevectors": 2, "frequency_cm-1": 14, "speed_km_per_s": 2.6, "lifetime_ps": 210, "percent_of_heat": 3.2}, {"branch": 1, "at": "q = (0, 1/13, 0)", "equivalent_wavevectors": 2, "frequency_cm-1": 19, "speed_km_per_s": 2.9, "lifetime_ps": 120, "percent_of_heat": 3.1}, {"branch": 2, "at": "q = (0, 1/13, 0)", "equivalent_wavevectors": 2, "frequency_cm-1": 20, "speed_km_per_s": 3.2, "lifetime_ps": 81, "percent_of_heat": 2.6}, {"branch": 1, "at": "q = (1/5, 1/13, 0)", "equivalent_wavevectors": 4, "frequency_cm-1": 27, "speed_km_per_s": 3.5, "lifetime_ps": 37, "percent_of_heat": 2.2}, {"branch": 2, "at": "q = (1/5, 0, 0)", "equivalent_wavevectors": 2, "frequency_cm-1": 18, "speed_km_per_s": 4.0, "lifetime_ps": 57, "percent_of_heat": 2.1}, {"branch": 1, "at": "q = (0, 1/13, 1/7)", "equivalent_wavevectors": 4, "frequency_cm-1": 29, "speed_km_per_s": 2.9, "lifetime_ps": 48, "percent_of_heat": 2.1}, {"branch": 1, "at": "q = (1/5, 0, −1/7)", "equivalent_wavevectors": 2, "frequency_cm-1": 23, "speed_km_per_s": 2.8, "lifetime_ps": 75, "percent_of_heat": 1.9}, {"branch": 1, "at": "q = (0, 0, 1/7)", "equivalent_wavevectors": 2, "frequency_cm-1": 21, "speed_km_per_s": 2.7, "lifetime_ps": 73, "percent_of_heat": 1.7}], "heat_capacity_weighted_anharmonic_linewidth_percent_of_frequency": 5.1, "cubic_forces_at_classical_thermal_displacements_percent_of_harmonic": 19, "four_phonon_percent_of_heat_carrying_phonons_scattering": 14, "tunnelling_percent_of_conductivity": 17}, "ground_state": {"method": "r²SCAN", "program": "dft", "energy_above_hull_meV_per_atom": 41, "magnetic_order": "none"}, "notes_on_the_results": {"notes": ["The conductivity would be 14% higher without four-phonon scattering, and unchanged in the relaxation-time approximation.", "Our own correction for the longest sound waves, which phono3py's mesh samples poorly, gives 10% of the conductivity.", "The grains' walls are taken to scatter every phonon. The conductivity in grains includes 0.71 W/(m K) of tunnelling, which was calculated again with the walls' scattering added to the modes' widths. The values by axis within one grain include tunnelling.", "Tunnelling isn't calculated again for the mean values without four-phonon scattering and with one isotope of each element, but is held at 0.71 W/(m K).", "By the fitted force constants, the lowest optical mode at Γ is 73 cm⁻¹, moving the atoms mostly along b, with 94% of its kinetic energy on Ta; and the lowest mode of the waves that double the cell, at q = (0, 0, 1/2), is 46 cm⁻¹, moving the atoms mostly along b, with 69% of its kinetic energy on Ta and 20% on Nb. A mode can be low because its atoms are heavy, so these shares needn't show which atom is held most loosely.", "At 600 K its phonons are strongly damped. Heat then also shifts their frequencies, which is left out, and can change the value by a third or more.", "A separate calculation of its harmonic spectrum, by frozen waves, found no imaginary mode at its own wavevectors."]}, "run_times": {"this_property": ["Drawing of randomly displaced supercells: 2 s on 4 vCPUs (AMD EPYC).", "r²SCAN single point, 94 runs: from 9 s (48 atoms, 4 k-points) to 26 s (60 atoms, 4 k-points) on 4 vCPUs (AMD EPYC), summing to 24 min.", "r²SCAN single point, 28 runs: from 7 s to 18 s (both of those: 60 atoms, 2×2×2 k-mesh) on 16 vCPUs (AMD EPYC), summing to 5.2 min.", "r²SCAN DFPT permittivity and Born charges with their ground state (12 atoms, 96 k-points, further k-points of its own for the field's response): 3 s on one H100 GPU.", "phono3py and FourPhonon, phonon Boltzmann transport with three-phonon scattering and randomly sampled four-phonon processes, after a fit of force constants to given forces (12 atoms, 910 three-phonon q-points): 7.3 min on 16 vCPUs (AMD EPYC).", "Together these used 5.0 vCPU-hours and 3 s of an H100."]}}